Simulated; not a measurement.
{"formula": "ZrFe4Ge6", "space_group": "I-42m", "property": "altermagnetism and spin splitting", "method": {"name": "r²SCAN", "program": "The DFT code and BoltzTraP2 26.3.1", "known_error": "Its classing of a given order agreed with a second analysis for all 137 antiferromagnets in our tests, and r²SCAN overstated the largest splitting by 40% in the one metal that we set against photoemission (Yang et al., arXiv:2405.12575)."}, "notes": ["In the calculated order, spins are opposed in half of the Fe–Fe pairs at 2.52 Å and in all at 2.97 Å. The real crystal's pattern can be another.", "The remaining notes are on the crystal's structure and ground state.", "r²SCAN puts the magnetic metals Cr, Fe and Co too low in energy beside many of their compounds, so one that has been made can seem unstable, most of all where that element is among its competing phases.", "r²SCAN can give a metal moments that are too large, or that the real one lacks, and can choose the wrong order."], "caution": "Some of these results are doubtful; see the notes after them.", "structure": {"cell": {"a": 6.119, "c": 8.693}, "sites": [["Zr", "2a", 0, 0, 0], ["Fe", "8i", 0.1718, 0.1718, 0.4199], ["Ge", "4c", 0, 0.5, 0], ["Ge", "8i", 0.1779, 0.1779, 0.706]], "relaxed_in": "r²SCAN", "starting_structure": "a calculated one from the Alexandria database"}, "values": {"is_altermagnet": true, "largest_spin_moment_within_a_sphere_μB": 1.05, "wave_type": "d", "mean_splitting_in_the_top_1_eV_of_filled_states_eV": 0.073, "mean_splitting_in_the_bottom_1_eV_of_empty_states_eV": 0.12, "largest_splitting_in_those_filled_states_eV": 0.524, "largest_spin_polarisation_of_a_current_percent": 44, "is_clearly_below_other_sorts_of_order": null, "best_other_order_less_best_altermagnet_meV_per_magnetic_atom": 12}, "ground_state": {"method": "r²SCAN", "program": "dft", "energy_above_hull_meV_per_atom": 160, "magnetic_order": "antiferromagnetic"}, "notes_on_the_results": {"notes": ["Those differ slightly, which adds to the error of any difference between the runs, and can by itself fail a check.", "It is an altermagnet, of d-wave type. No translation or inversion takes one spin's atoms to the other's, but a twofold rotation does. So the two spins' bands are split, with a sign that changes across two surfaces through Γ. Of the orders that were searched, the best that isn't an altermagnet lies 16 meV per Fe higher. An order that alternates from cell to cell is no altermagnet. For each of the 4 distinct ways to double the cell, the one that is most like this order was also run, with no atom moved from this order's own relaxed structure. The lowest of those, which alternates across the (110) planes, lies 12 meV per Fe higher. The energy that is given for the best other order counts the lowest of the doubled cells too.", "The splittings leave out spin–orbit coupling, and are between each band and the same band of the other spin at its k-point. A mean splitting is over a mesh of 1,009 k-points that is skewed to keep off the planes where symmetry allows no splitting. The largest splitting found in the top 1 eV of the filled states is 0.52 eV, between 0.00 and +0.52 eV from the Fermi level, at a point near k = (0.37, 0, 0.37). Bands are paired in order of energy, which understates a splitting where they cross. By BoltzTraP2, at 300 K and with one relaxation time for both spins, a current is polarised by up to 44%, one way roughly along [0 2 3] and the other way roughly along [0 2 −3]. Here k is in the reciprocal axes of the conventional cell.", "The remaining notes are on the crystal's structure and ground state.", "In its magnetic order, a distortion shifts atoms by up to 0.02 Å, which is averaged out in the structure that is given."]}, "run_times": {"this_property": ["r²SCAN single point with band energies (11 atoms, 8×8×8 k-mesh, bands at 504 k-points, spin-polarised): 2.0 min on 16 vCPUs (AMD EPYC).", "BoltzTraP2, band interpolation and Boltzmann transport for one spin (11 atoms, 5 bands, 366 irreducible k-points): 6 s on 16 vCPUs (Intel Xeon).", "r²SCAN single point, 7 runs (spin-polarised): from 34 s (11 atoms, 6×6×6 k-mesh) to 1.9 min (22 atoms, 108 k-points) on 16 vCPUs (AMD EPYC), summing to 7.9 min.", "r²SCAN single point (22 atoms, 108 k-points, spin-polarised): 12 min on 16 vCPUs (AMD EPYC).", "Together these used 6.0 vCPU-hours."]}}